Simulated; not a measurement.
{"material": "amorphous Hf₅₀Si₂₃Lu₁₆Al₁₁ oxide", "nominal_atomic_percent": {"Al": 3.84, "Hf": 17.45, "Lu": 5.58, "O": 65.1, "Si": 8.03}, "how_its_cells_were_made": "The learned potential PET-MAD-S 1.6 cooled 6 melts of about 101 atoms (starting temperature 4300 to 4500 K) at 95 to 99 K/ps, with its pressure corrected to DFT's, to 45% of their starting temperature, and then to 300 K in a few ps. VASP, in r²SCAN+rVV10 without spin, then relaxed each glass's atoms and volume at 0 K. Springs kept the hot anions from pairing. So fast a quench leaves more disorder than a real glass has, and the composition may really crystallise or unmix.", "cell": "Number 4 of 6. One cell's values scatter about the glass's.", "atoms_in_the_cell": {"Al": 4, "Hf": 17, "Lu": 6, "O": 65, "Si": 8}, "structure": {"method": "A learned potential's quench, last relaxed in r²SCAN+rVV10 by our DFT code.", "cubic_cell_side_angstrom": 10.978, "positions_angstrom": {"Al": [[9.11, 0.36, 0.21], [0.45, 9.1, 0.7], [8.24, 9.08, 1.22], [0.11, 4.7, 3.11]], "Hf": [[5.23, 7.94, 3.63], [1.54, 9.71, 6.07], [2.07, 0.75, 10.46], [7.21, 2.74, 1.36], [4.41, 4.81, 10.76], [3.67, 1.68, 5.16], [3.29, 10.25, 2.47], [9.41, 3.99, 7.1], [9.66, 2.09, 4.72], [1.97, 7.49, 3.64], [10.14, 6.92, 9.15], [1.38, 6.09, 0.44], [6.8, 1.12, 6.29], [0.6, 1.13, 2.5], [5.28, 9.36, 7.02], [4.35, 2.6, 8.57], [7.12, 0.23, 9.32]], "Lu": [[3.19, 4.96, 5.37], [1.32, 1.73, 7.48], [3.49, 3.0, 1.98], [6.13, 5.78, 8.26], [10.71, 3.31, 10.85], [3.03, 7.44, 8.52]], "O": [[10.35, 5.91, 7.14], [2.08, 0.63, 5.8], [2.93, 6.18, 10.17], [1.11, 7.69, 1.85], [5.85, 2.81, 5.52], [9.57, 8.81, 8.74], [10.53, 0.47, 4.07], [3.18, 9.13, 6.91], [1.36, 5.55, 4.01], [3.64, 3.38, 4.06], [5.36, 10.22, 9.33], [8.34, 5.85, 9.2], [3.07, 4.95, 1.32], [2.81, 1.1, 3.26], [0.85, 7.77, 8.01], [5.14, 7.66, 8.08], [5.49, 3.66, 1.36], [5.14, 10.2, 3.41], [7.44, 4.58, 6.85], [0.15, 7.66, 10.67], [9.84, 9.8, 1.12], [5.75, 6.31, 10.53], [9.34, 0.31, 9.35], [10.09, 1.5, 1.14], [0.76, 7.77, 5.45], [3.57, 8.3, 2.46], [0.23, 5.28, 9.89], [6.59, 1.02, 2.18], [3.06, 0.98, 8.73], [6.98, 5.02, 4.27], [5.43, 8.7, 0.51], [7.41, 9.39, 2.74], [7.66, 10.23, 0.04], [5.9, 8.47, 5.43], [8.59, 4.12, 0.46], [10.89, 2.81, 6.37], [6.55, 4.03, 9.72], [3.85, 2.79, 10.48], [2.06, 9.52, 4.11], [9.37, 4.24, 5.05], [3.18, 2.87, 6.77], [3.12, 9.0, 10.0], [9.48, 5.51, 2.95], [8.31, 3.05, 3.16], [1.46, 10.45, 1.45], [0.6, 10.22, 10.06], [0.25, 10.63, 7.48], [5.16, 5.3, 6.18], [2.09, 5.9, 6.91], [0.47, 4.6, 1.41], [4.9, 0.32, 6.02], [5.97, 6.79, 2.21], [7.86, 7.53, 0.58], [6.13, 1.73, 8.26], [0.78, 1.98, 9.52], [3.93, 10.87, 0.57], [7.11, 10.41, 7.41], [9.2, 3.45, 9.04], [4.35, 4.63, 8.66], [0.17, 2.92, 3.47], [1.72, 2.1, 1.01], [3.73, 6.84, 4.44], [8.52, 2.13, 6.42], [7.46, 0.41, 4.52], [7.73, 1.65, 10.75]], "Si": [[4.48, 9.63, 10.56], [8.11, 4.35, 9.9], [0.74, 6.74, 6.73], [10.44, 10.17, 8.85], [6.28, 7.3, 0.71], [6.7, 10.77, 3.21], [8.46, 4.61, 3.76], [6.34, 4.37, 5.64]]}}, "density": {"method": "The volume that VASP's r²SCAN+rVV10 gave after the learned potential's quench.", "known_error": "It was 4% from the measured density (root mean square) in 45 oxide glasses and dense films.", "g_per_cm3": 6.85}, "thermal_conductivity": {"method": "Calculated by the harmonic theory of Allen and Feldman, in r²SCAN+rVV10 without spin, by our plane-wave PAW DFT code. That relaxed the cell's atoms again at its volume, to 0.003 eV/Å, and found its force constants by perturbation theory, at 500 eV and Γ. They were interpolated to 4×4×4 wavevectors, with the long-ranged forces of the Born charges. A mode's diffusivity sums its couplings to the others by the heat flux, and we gave that sum's delta function a Gaussian's standard deviation of 1.2 meV, which is four spacings of the lower half of the modes. The modes have Bose–Einstein statistics, and the structure is frozen at every temperature. Anharmonicity, the long free paths of sound waves, any electrons' heat and a film's interfaces are left out.", "known_error": "It usually reads low, and it failed its check on films. For about 55 bulk oxide glasses at room temperature, it gave a median 0.8 of the measured value, and 0.65 to 1.1 for eight in ten. About a quarter of those were measured as diffusivities, which we multiplied by our own heat capacities. For 19 oxide and nitride films the median was 0.8 too, but that range was 0.5 to 1.6, and it predicted the changes between one laboratory's films no better than assuming none. In–Zn and In–Ga–Zn oxides read 0.45 to 0.75, and no oxide of Hf or Zr could be checked. Other temperatures are nearly unchecked, and the cold values can be much lower still, as Si₃N₄'s was at 100 K.", "cautions": ["Some of these results are doubtful; see the notes after them."], "at_300_k_w_per_m_k": 0.612, "along_x_y_and_z_at_300_k_w_per_m_k": [0.612, 0.601, 0.625], "by_temperature_w_per_m_k": {"100 K": 0.317, "150 K": 0.423, "200 K": 0.505, "250 K": 0.567, "300 K": 0.612, "400 K": 0.672, "500 K": 0.707, "600 K": 0.729}, "notes_on_the_results": {"cautions": ["In this cell, some interpolated modes away from Γ are imaginary, and are left out.", "In this cell, halving or doubling the Gaussian changes the value at 100 K by 11%."]}}, "dielectric_response": {"method": "Perturbation theory in r²SCAN+rVV10 by our DFT code, on a shifted 2×2×2 mesh, with the ions' part from the harmonic modes at Γ. One soft mode can dominate that part in a cell.", "known_error": "These weren't themselves checked against measurements. In 356 oxide cells both constants were a median 2% above those of a method in VASP, whose static constant erred by about 25% against measured oxides. That one was 1.6 to 1.8 times too high for five of nine films with much La or Zr, and only 0.4 to 0.6 of the four highest measured constants, those of Nb₂O₅, SrTa₂O₆, LaLuO₃ and a bismuth borate.", "electronic_dielectric_constant": 3.43, "static_dielectric_constant": 11.5, "mean_born_charges_e": {"Al": 2.93, "Hf": 4.64, "Lu": 3.68, "O": -2.14, "Si": 3.31}}, "run_times": ["r²SCAN+rVV10 relaxation, perturbation theory with a field and Allen–Feldman sums in our DFT code (100 atoms): 523 s on 16 vCPUs (AMD EPYC)."]}